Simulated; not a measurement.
{"formula": "CsK2CdBr5", "space_group": "I4/mcm", "property": "relaxed structure and formation energy", "method": {"name": "r²SCAN+rVV10", "program": "dft"}, "notes": ["A learned potential took the relaxation's first steps, and DFT finished it. No distortion of lower symmetry was looked for, except any that an order of spins or orbitals brings, so the crystal may be unstable against one.", "The hull is built from a list of measured and predicted phases of these elements, in the same method. Most of those were relaxed by a learned potential and then loosely by DFT, which in a few left the potential's cell as it was.", "A label such as Br1 counts that element's sites, in the structure's order.", "The formation energy is relative to bcc Cs, bcc K, hcp Cd and solid Br₂.", "Our list of phases has no other structure of this formula, so none was compared.", "The gap of a halide in r²SCAN+rVV10 is typically 25 to 35% too narrow, by our tests."], "values": {"formation_energy_eV_per_atom": -1.688, "energy_above_hull_meV_per_atom": 24, "cohesive_energy_eV_per_atom": 2.95, "band_gap_eV": 3.33, "gap_is_direct": false, "least_direct_gap_eV": 3.48, "density_g_per_cm3": 3.91, "volume_Å3_per_atom": 34.11, "magnetic_order": "none", "dimensions_of_bonding": 3, "is_polar": false, "nearest_neighbours_Å": {"Cd–Br": 2.59, "K–Br": 3.22, "Cs–Br": 3.78}, "neighbours": {"Cs": "10 Br (8 at 3.78 and 2 at 3.84 Å)", "K": "8 Br (2 at 3.22, 2 at 3.38 and 4 at 3.52 Å)", "Cd": "4 Br at 2.59 Å [CdBr₄ tetrahedron, angles 99 to 115°]", "Br1": "4 K at 3.38 Å and 2 Cs at 3.84 Å", "Br2": "1 Cd at 2.59 Å, 3 K (1 at 3.22 and 2 at 3.52 Å) and 2 Cs at 3.78 Å"}, "shortest_distances_of_other_pairs_Å": {"K–K": 3.93}, "lowest_mixture_of_other_formulas": [{"formula": "CsCdBr3", "space_group": "P6_3/mmc", "share_of_atoms": 0.556, "formation_energy_eV_per_atom": -1.498, "structure_is_from": "the Materials Project"}, {"formula": "KBr", "space_group": "Fm-3m", "share_of_atoms": 0.444, "formation_energy_eV_per_atom": -1.979, "structure_is_from": "the Materials Project"}], "energy_above_that_mixture_meV_per_atom": 24}, "structure": {"cell": {"a": 8.937, "c": 15.373}, "sites": [["Cs", "4a", 0, 0, 0.25], ["K", "8h", 0.1554, 0.6554, 0], ["Cd", "4b", 0, 0.5, 0.25], ["Br", "4c", 0, 0, 0], ["Br", "16l", 0.1552, 0.6552, 0.3596]], "relaxed_in": "r²SCAN+rVV10", "before_relaxation": {"source": "a calculated one from the Alexandria database", "space_group": "I4/mcm", "cell": {"a": 9.289, "c": 15.769}, "sites": [["Cs", "4a", 0, 0, 0.25], ["K", "8h", 0.1617, 0.6617, 0], ["Cd", "4b", 0, 0.5, 0.25], ["Br", "4c", 0, 0, 0], ["Br", "16l", 0.151, 0.651, 0.3586]]}}, "notes_on_the_results": {"notes": ["No moments survive from a start with parallel spins.", "The band gap is indirect, from the zone-boundary point k = (0, 0, 1) to Γ. The least direct gap lies at Γ. Here k is in the reciprocal axes of the conventional cell."], "on_the_method": {"known_error": "On compounds with a large volume per atom in our tests, it missed measured formation enthalpies by 0.06 eV per atom and volumes by 1.7% on average. Its competing phases and elements may have used any of our builds. Put on one zero, their energies agreed within 0.13 meV per atom in nine of ten, but about one magnetic run in fifty ended in another state."}}, "run_times": {"relaxation_and_ground_state": ["The learned potential PET-MAD, first guess at the structure, which DFT may not use (18 atoms): 15 s on 4 vCPUs (Intel Xeon).", "r²SCAN+rVV10 single point, 2 runs (18 atoms): 27 s (16 k-points, spin-polarised) and 31 s (75 k-points) on 4 vCPUs (Intel Xeon).", "r²SCAN+rVV10 relaxation (18 atoms, 16 k-points, 6 steps): 12 s on 16 vCPUs (Intel Xeon).", "r²SCAN+rVV10 single point with band energies, 2 runs (18 atoms, 16 k-points): 8 s (bands at 12 k-points) and 20 s (bands at 37 k-points) on 16 vCPUs (Intel Xeon).", "r²SCAN+rVV10 single point with band energies (18 atoms, 16 k-points, bands at 6 k-points): 27 s on 4 vCPUs (Intel Xeon).", "Together these used 17 vCPU-minutes."]}}